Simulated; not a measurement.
{"formula": "AlP", "space_group": "F-43m", "property": "point defect", "of": {"defect": "Si on P's site"}, "method": {"name": "r²SCAN supercell at one k-point, searched from several starting structures in PBEsol, corrected for its size, and set against HSE06's band edges, with the energies of the states that are stable or nearly so from a larger supercell of 128 atoms", "program": "VASP 6.6.1, with our DFT code for the band edges and the permittivity, and pydefect 0.10.1 for the correction", "known_error": "Twenty-four acceptors' levels were 0.26 eV from measured ones on average, and mostly too deep, and localised holes were up to 0.8 eV too deep; formation energies were 0.5 eV off for Schottky and Frenkel pairs, nearly all in halides, and a like calculation of neutral oxygen vacancies was 0.8 eV off; those tests had no larger supercell, with which 21 acceptors' error fell from 0.22 to 0.16 eV."}, "notes": ["Charges from +1 to −1 were calculated, in a supercell of 54 atoms whose images lie 11.6 Å apart. There, at one mean-value k-point, away from Γ, VASP relaxed seven defect structures with PBEsol, and then, with r²SCAN, the best at each charge that the defect held. A relaxation stops, often at its first step in the second functional, once it is predicted to gain under 4 meV more in the first or 8 meV in the second, and that gain is counted. One that runs out of steps may have up to 50 meV left. The size correction (after Kumagai and Oba) uses a static permittivity of 9.5.", "The remaining notes are on the crystal's structure and ground state.", "The gap in r²SCAN is typically 20 to 30% too narrow, by our tests."], "caution": "Some of these results are doubtful; see the notes after them.", "values": {"host_band_gap_eV": 2.29, "stable_charges": [1, 0, -1], "transition_levels": [{"charges": "+1/0", "above_valence_band_eV": null, "below_conduction_band_eV": null}, {"charges": "0/-1", "above_valence_band_eV": 0.93, "below_conduction_band_eV": 1.36, "kind": "hole localised at the defect"}], "formation_energy_with_fermi_level_at_valence_band_top_eV": {"+1": 1.29, "0": 1.58, "-1": 2.51}, "formation_energy_with_fermi_level_in_mid_gap_eV": 1.37, "growth_for_these_energies": {"favours_the_defect": "most", "chemical_potentials_from_elements_at_0_K_eV": {"Si": 0.0, "P": -1.49}, "in_equilibrium_with": ["elemental Al", "elemental Si"]}, "unpaired_electrons": {"+1": 0, "0": 1, "-1": 0}}, "structure": {"cell": {"a": 5.479}, "sites": [["Al", "4a", 0, 0, 0], ["P", "4c", 0.25, 0.25, 0.25]], "relaxed_in": "r²SCAN", "starting_structure": "a measured one from the Crystallography Open Database"}, "ground_state": {"method": "r²SCAN", "program": "our DFT code", "energy_above_hull_meV_per_atom": 0, "magnetic_order": "none"}, "notes_on_the_results": {"notes": ["Aligned by the mean electrostatic potential, HSE06's valence-band top lies 0.32 eV below r²SCAN's, and its conduction-band bottom 0.04 eV above r²SCAN's, whose gap is 1.93 eV with the supercell's settings. Unless it is said below, a deep level stays put while those edges move, so its depth changes by that edge's shift.", "With r²SCAN, VASP also relaxed the states that are stable or nearly so in a larger supercell, of 128 atoms whose images lie 15.5 Å apart, and corrected them likewise. That changed their energies by +0.12 eV at +1, +0.08 eV at 0, +0.12 eV at 0 with the hole trapped and −0.02 eV at −1. The results include those changes, while the structures, the relaxation that follows a capture and any other state's energy are the first cell's. Counting from the valence-band top, the first cell alone gave (+1/0) unsettled at 0.29 eV; (0/−1) at 1.07 eV. A still larger cell might move (0/−1) by up to as much again, either way.", "The level (+1/0) isn't settled, since if the localised hole comes out too deep, it comes out too near the valence band. The crossing (+1/−1) doesn't depend on that, and lies 0.61 eV above the valence-band top. At the level (0/−1) the hole is localised on a single Si (one with 4 Al neighbours). Its energy is taken from the orbital that it empties, in the distorted cell with that orbital filled, since r²SCAN would spread it out, and moves with the valence-band top from r²SCAN to HSE06.", "At a charge of −1, it has 4 Al at 2.37 Å, where P had 4 Al at 2.37 Å. At a charge of +1, it has 4 Al at 2.39 to 2.55 Å, where P had 4 Al at 2.37 Å. At a charge of 0 the defect has the localised hole. 34% of its orbital is on one Si, with 26% in all on two P and 17% in all on two Al nearby. The Si's 4 bonds to Al, of 2.37 Å, lengthen by between 0.02 and 0.13 Å.", "The following capture's numbers are only for information, and aren't settled, since the carrier is loosely trapped, and in GaN such a one's emission came out 0.8 eV too low. At a charge of 0 the defect can capture an electron from the conduction-band bottom, which frees 1.36 eV. The atoms then move, by 1.5 amu^½ Å in mass-weighted distance, and give 0.36 eV to phonons, so the emission peaks at 1.00 eV. Of that relaxation, 0.07 eV is the correction for the cell's size, mostly for the ions' polarisation beyond it. The motion and its forces are only those within the cell. By the forces that set off that motion, the phonons' mean energy is 46 meV, and so the Huang–Rhys factor is 7.9. That makes the band 0.30 eV wide at half its height in the cold, and 0.36 eV at 300 K. The two states' parabolas cross 0.69 eV up, which is the classical barrier to capture without light. Any error in HSE06's gap passes into these energies.", "These numbers aren't settled, and are only for information. Counted from the valence-band top, the runs put the level (+1/0) at 0.29 eV.", "In GaN, two holes that spread as far over their neighbours as this one still came out about 0.2 eV too deep in the larger supercell. Only the nearest neighbours are listed, so longer bonds may be left out."]}, "run_times": {"this_property": ["Our DFT code, r²SCAN single point (2 atoms, 6×6×6 k-mesh): 3 s on 4 vCPUs (Intel Xeon).", "Our DFT code, HSE06 single point with band energies (2 atoms, 6×6×6 k-mesh, bands at 2 k-points): 7 s on 16 vCPUs (Intel Xeon).", "Our DFT code, r²SCAN single point with band energies (2 atoms, 432 k-points, bands at 4 k-points): 3 s on 4 vCPUs (Intel Xeon).", "Our DFT code, r²SCAN DFPT Γ-point phonons, permittivity and Born charges with their ground state (2 atoms, 6×6×6 k-mesh, 6×6×6 k-mesh for the density and further k-points of its own for the field's response): 7 s on 4 vCPUs (Intel Xeon).", "pydefect, finite-size charge corrections, 13 runs: 2 to 3 s each on 4 vCPUs (Intel Xeon), summing to 27 s.", "Its runs, timed or not, include those on the perfect crystal, and any on an element, but not those behind its hull of competing phases."]}}